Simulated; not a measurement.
{"formula": "NaUO2(CO3)", "space_group": "Pmn2_1", "property": "band gap", "method": {"name": "HSE06, without phonons or spin–orbit coupling", "program": "dft", "known_error": "We have no test on such magnets, and in our tests on four magnetic dioxides of actinides HSE06 missed the measured gap by 0.3 eV on average."}, "notes": ["Whether the gap is direct is judged in the zone of the magnetic cell, which is twice as large as the crystal's primitive cell and folds its bands.", "Spin–orbit coupling, which is left out, splits a partly filled f shell, and may change this gap markedly.", "The remaining notes are on the crystal's structure and ground state.", "The ground state's moments on uranium are the spins alone, without the orbital moments that spin–orbit coupling brings. The real moments on uranium, and their order, may be quite different, or they may vanish.", "r²SCAN+U can choose the wrong magnetic order, or give one to a crystal that really has none."], "caution": "The crystal's structure or ground state is in some doubt; see the notes after the results.", "structure": {"cell": {"a": 4.896, "b": 4.404, "c": 10.684}, "sites": [["Na", "2a", 0, 0.2284, 0], ["U", "2a", 0, 0.7377, 0.256], ["C", "2a", 0, 0.6478, 0.753], ["O", "2a", 0, 0.3568, 0.7746], ["O", "2a", 0, 0.7282, 0.0823], ["O", "2a", 0, 0.7493, 0.4282], ["O", "4b", 0.2319, 0.7755, 0.7427]], "relaxed_in": "r²SCAN+U (U = 1 eV on uranium)", "starting_structure": "a guess, made by putting other elements into another crystal's structure, and relaxing or resizing it with learned potentials"}, "values": {"band_gap_eV": 3.44, "gap_type": "indirect, but nearly direct", "least_direct_gap_eV": 3.46, "band_gap_with_spin_orbit_eV": null, "sizes_of_the_largest_moments_within_atomic_spheres_μB": {"U": 0.74}}, "ground_state": {"method": "r²SCAN+U", "program": "dft", "energy_above_hull_meV_per_atom": 34, "band_gap_eV": 1.91, "band_gap_with_spin_orbit_eV": 1.64, "magnetic_order": "antiferromagnetic", "kind_of_order_is_decided_in_this_method": false}, "notes_on_the_results": {"notes": ["HSE06 with spin–orbit coupling isn't set up here for magnets. The change that the coupling makes in r²SCAN+U would leave a gap of 3.17 eV, but what it does to this partly filled shell there needn't hold in HSE06.", "The remaining notes are on the crystal's structure and ground state.", "The magnetic order is undecided, since the lowest states are too close to rank with confidence.", "The gap depends on the order: in r²SCAN+U and on the same k-points, another state, with a net moment of 1.0 μB per formula unit, has a gap that is 0.14 eV narrower."]}, "run_times": {"this_property": ["HSE06 single point with band energies, 2 runs (32 atoms, 16 k-points, bands at 4 k-points, spin-polarised): 6.0 to 8.2 min each on 16 vCPUs.", "PBEsol+U single point, 2 runs (32 atoms, 8 k-points, spin-polarised): 34 to 52 s each on 4 vCPUs (Intel Xeon).", "PBEsol+U search for the lowest filling of the orbitals (32 atoms, 8 k-points, spin-polarised, light settings): 11 min on 4 vCPUs (Intel Xeon).", "Together these used 4.6 vCPU-hours."]}}